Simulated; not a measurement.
{"formula": "MnAuZn3", "space_group": "Cmcm", "property": "magnetocrystalline anisotropy and orbital moments", "method": {"name": "r²SCAN with spin–orbit coupling, in the projected form, by second variation, summed by tetrahedra", "program": "dft", "known_error": "On 20 ferromagnetic metals in our tests, given their measured structures and orders, it had the measured easy direction for 16 and the anisotropy constant within a factor of two for 10, but another order can reverse its sign. r²SCAN has no unique form for spins that can tilt. On 60 random magnets with small cells, in the DFT code but with smearing, older PAW data and coarser k-meshes, the spin–orbit part in its multicollinear form, which we trust less, differed from the projected form's by a median of 21%, and had the other sign for 6. In the projected form, second variation came within 10% of self-consistent runs for 56 of the 58 of those that had both."}, "notes": ["In the calculated order, spins are parallel out to 3.90 Å, and opposed in all of the Mn–Mn pairs at 3.92 Å and in half at 4.88 Å. The real crystal's pattern can be another.", "With so heavy an element, second variation can be a third off a self-consistent result.", "The anisotropy is for 0 K, and includes the dipolar energy. We haven't tested the orbital moments against measurements.", "The remaining notes are on the crystal's structure and ground state.", "r²SCAN can give a metal moments that are too large, or that the real one lacks, and can choose the wrong order."], "caution": "The crystal's structure or ground state is in some doubt; see the notes after the results.", "values": {"anisotropy_constant_MJ_per_m3": 0.99, "anisotropy_energy_meV_per_magnetic_atom": 0.46, "easy_axis": "c", "hard_axis": "[1 0.18 0]", "direction_is_clear_of_the_k_point_error": true, "orbital_moments_μB": {"spins along c": {"Mn": 0.004}, "spins along [1 −0.23 0]": {"Mn": -0.004}}}, "structure": {"cell": {"a": 3.922, "b": 19.417, "c": 3.903}, "sites": [["Mn", "4c", 0, 0.1466, 0.25], ["Au", "4c", 0, 0.3479, 0.25], ["Zn", "4c", 0, 0.5495, 0.25], ["Zn", "4c", 0, 0.7498, 0.25], ["Zn", "4c", 0, 0.9544, 0.25]], "relaxed_in": "r²SCAN", "starting_structure": "a calculated one from the Alexandria database"}, "ground_state": {"method": "r²SCAN", "program": "dft", "energy_above_hull_meV_per_atom": 40, "magnetic_order": "antiferromagnetic"}, "notes_on_the_results": {"notes": ["Spin–orbit coupling is added to the collinear state by second variation. In r²SCAN the spin moments within atomic spheres are Mn ±3.97 μB.", "The easiest direction is c. Spins along [1 −0.23 0] cost 0.46 meV per magnetic atom more, and along [1 0.18 0], the hardest, 1.28. The barrier between the first two is K = 0.99 MJ/m³, to within about 0.05 from the k-points and how they are summed. The order has less symmetry than the crystal, and this is for the domain whose spins are reversed by the shortest step along [1 −1 0] and kept by that along [110].", "In meV per magnetic atom, the energy along [1 −0.23 0] less that along c is made of +0.400 from spin–orbit coupling in second variation with smearing, +0.001 from removing the smearing and +0.058 from the dipolar fields between the atoms (without a sample's shape). Half the change in each element's spin–orbit energy is Mn +0.056, Au +0.286, Zn +0.005. That splits what two elements cause together equally between them, and would add up to the first part if second order were exact.", "Orbital moments are means over a site's atoms, projected on orthogonalised (Löwdin) atomic orbitals, in second variation, and positive where parallel to the atom's spin.", "The dipolar part is summed over the spin density of the run without spin–orbit coupling. It leaves out each atom's field on itself, taking an atom to be all the points that lie nearest to it.", "In its projected form, r²SCAN sees the spin density only along the direction that is being tested, so a tilt of the spins away from that direction has no exchange field.", "The finest k-mesh has 3,240 points. The directions' energies are summed on it by tetrahedra, which have no smearing but converge more slowly with the k-mesh. The density, the spin and orbital moments and the elements' shares have a Gaussian smearing of 0.1 eV. The PAW data and the cutoff, of 528 eV, are the defaults of the DFT code.", "The remaining notes are on the crystal's structure and ground state.", "In its magnetic order, a distortion strains the crystal by up to 0.5%, which is averaged out in the structure that is given."]}, "run_times": {"this_property": ["r²SCAN single point (20 atoms, 120 k-points, spin-polarised): 42 s on 8 vCPUs (Intel Xeon).", "NumPy and SciPy, dipolar sum over the spin density: 10 s on 8 vCPUs (Intel Xeon).", "r²SCAN single point with force-theorem magnetic anisotropy, continued from the converged state, 2 runs (20 atoms, 120 k-points, spin-polarised): 10 min (960-point k-mesh for the non-self-consistent bands) and 26 min (3,240-point k-mesh for the non-self-consistent bands) on 8 vCPUs (Intel Xeon).", "Together these used 4.9 vCPU-hours."]}}